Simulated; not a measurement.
{"material": "amorphous Ti₇₇Hf₂₃ oxide", "nominal_atomic_percent": {"Hf": 7.67, "O": 66.67, "Ti": 25.67}, "how_its_cells_were_made": "The learned potential PET-MAD-S 1.6 cooled 6 melts of about 102 atoms (starting temperature 2900 to 3300 K) at 65 to 73 K/ps, with its pressure corrected to DFT's, to 45% of their starting temperature, and then to 300 K in a few ps. VASP, in r²SCAN+rVV10 without spin, then relaxed each glass's atoms and volume at 0 K. Springs kept the hot anions from pairing. So fast a quench leaves more disorder than a real glass has, and the composition may really crystallise or unmix.", "cell": "Number 1 of 6. One cell's values scatter about the glass's.", "atoms_in_the_cell": {"Hf": 8, "O": 68, "Ti": 26}, "structure": {"method": "A learned potential's quench, last relaxed in r²SCAN+rVV10 by our DFT code.", "cubic_cell_side_angstrom": 10.437, "positions_angstrom": {"Hf": [[7.24, 9.72, 4.28], [7.04, 5.97, 4.0], [3.86, 3.68, 4.87], [7.2, 7.73, 8.77], [0.1, 7.87, 9.43], [5.06, 5.97, 6.84], [2.54, 8.01, 1.85], [1.66, 2.31, 8.3]], "O": [[9.99, 9.76, 8.12], [0.41, 9.07, 5.64], [3.24, 2.03, 9.74], [8.18, 1.64, 8.21], [3.14, 9.91, 6.47], [9.5, 2.28, 1.92], [1.61, 4.71, 0.59], [2.37, 9.42, 3.6], [4.09, 9.08, 1.04], [5.23, 0.75, 0.05], [4.24, 7.79, 3.16], [0.83, 3.76, 6.96], [1.84, 0.33, 8.82], [4.35, 1.06, 2.51], [3.47, 6.46, 8.23], [0.36, 2.75, 9.86], [7.52, 3.83, 3.64], [1.69, 6.3, 2.81], [10.38, 4.59, 2.58], [5.99, 3.19, 1.58], [0.47, 8.39, 2.08], [9.15, 7.33, 7.98], [8.42, 5.96, 5.6], [4.02, 9.39, 9.01], [8.46, 5.95, 2.53], [4.46, 4.58, 10.12], [5.33, 1.11, 7.79], [6.82, 5.78, 8.16], [8.24, 8.9, 6.02], [0.78, 1.27, 6.62], [6.13, 7.55, 10.39], [9.87, 7.51, 4.09], [5.44, 2.36, 5.25], [8.6, 4.26, 0.34], [1.78, 3.83, 4.37], [5.3, 4.04, 7.43], [7.95, 0.86, 5.61], [1.79, 2.46, 2.11], [6.7, 9.32, 2.1], [7.68, 3.61, 6.4], [1.66, 8.23, 7.88], [5.57, 7.87, 7.52], [6.62, 7.82, 4.32], [3.34, 2.4, 7.02], [10.04, 6.41, 0.46], [5.25, 10.08, 4.99], [7.56, 0.83, 0.52], [9.69, 3.11, 5.04], [6.31, 2.93, 9.38], [3.71, 6.35, 1.1], [0.88, 5.92, 8.88], [6.97, 1.22, 3.34], [2.07, 0.19, 1.17], [8.65, 8.49, 10.33], [3.23, 5.07, 6.13], [3.81, 7.5, 5.85], [1.94, 7.61, 10.38], [7.22, 9.79, 8.4], [2.96, 1.7, 4.66], [10.1, 0.07, 0.53], [5.99, 6.05, 2.18], [0.36, 6.03, 6.24], [0.64, 0.83, 3.84], [2.63, 4.17, 8.63], [9.15, 4.44, 8.25], [8.99, 9.8, 3.11], [5.47, 5.17, 4.99], [3.79, 4.24, 2.88]], "Ti": [[8.7, 3.92, 2.14], [3.64, 8.33, 7.69], [0.45, 1.65, 0.95], [4.43, 3.17, 8.8], [8.55, 9.82, 1.15], [3.4, 0.17, 10.22], [10.19, 6.58, 2.44], [7.25, 2.44, 4.86], [6.0, 1.39, 1.74], [4.95, 4.78, 1.48], [4.38, 1.0, 6.28], [2.76, 5.77, 10.0], [2.63, 0.93, 2.91], [1.84, 4.43, 2.57], [1.8, 5.37, 7.24], [10.21, 4.72, 10.01], [6.67, 1.02, 9.23], [0.25, 9.3, 3.76], [1.22, 9.9, 7.2], [3.94, 8.79, 4.62], [0.86, 2.22, 5.0], [5.52, 8.01, 1.56], [9.52, 4.46, 6.35], [9.48, 7.5, 6.01], [8.52, 0.08, 7.3], [7.28, 3.97, 8.16]]}}, "density": {"method": "The volume that VASP's r²SCAN+rVV10 gave after the learned potential's quench.", "known_error": "It was 4% from the measured density (root mean square) in 45 oxide glasses and dense films.", "g_per_cm3": 5.49}, "thermal_conductivity": {"method": "Calculated by the harmonic theory of Allen and Feldman, in r²SCAN+rVV10 without spin, by our plane-wave PAW DFT code. That relaxed the cell's atoms again at its volume, to 0.003 eV/Å, and found its force constants by perturbation theory, at 500 eV and Γ. They were interpolated to 4×4×4 wavevectors, with the long-ranged forces of the Born charges. A mode's diffusivity sums its couplings to the others by the heat flux, and we gave that sum's delta function a Gaussian's standard deviation of 1.2 meV, which is four spacings of the lower half of the modes. The modes have Bose–Einstein statistics, and the structure is frozen at every temperature. Anharmonicity, the long free paths of sound waves, any electrons' heat and a film's interfaces are left out.", "known_error": "It usually reads low, and it failed its check on films. For about 55 bulk oxide glasses at room temperature, it gave a median 0.8 of the measured value, and 0.65 to 1.1 for eight in ten. About a quarter of those were measured as diffusivities, which we multiplied by our own heat capacities. For 19 oxide and nitride films the median was 0.8 too, but that range was 0.5 to 1.6, and it predicted the changes between one laboratory's films no better than assuming none. In–Zn and In–Ga–Zn oxides read 0.45 to 0.75, and no oxide of Hf or Zr could be checked. Other temperatures are nearly unchecked, and the cold values can be much lower still, as Si₃N₄'s was at 100 K.", "at_300_k_w_per_m_k": 1.1, "along_x_y_and_z_at_300_k_w_per_m_k": [1.08, 1.12, 1.11], "by_temperature_w_per_m_k": {"100 K": 0.455, "150 K": 0.695, "200 K": 0.877, "250 K": 1.01, "300 K": 1.1, "400 K": 1.22, "500 K": 1.29, "600 K": 1.33}}, "dielectric_response": {"method": "Perturbation theory in r²SCAN+rVV10 by our DFT code, on a shifted 2×2×2 mesh, with the ions' part from the harmonic modes at Γ. One soft mode can dominate that part in a cell.", "known_error": "These weren't themselves checked against measurements. In 356 oxide cells both constants were a median 2% above those of a method in VASP, whose static constant erred by about 25% against measured oxides. That one was 1.6 to 1.8 times too high for five of nine films with much La or Zr, and only 0.4 to 0.6 of the four highest measured constants, those of Nb₂O₅, SrTa₂O₆, LaLuO₃ and a bismuth borate.", "electronic_dielectric_constant": 5.57, "static_dielectric_constant": 33.0, "mean_born_charges_e": {"Hf": 5.47, "O": -2.69, "Ti": 5.35}}, "run_times": ["r²SCAN+rVV10 relaxation, perturbation theory with a field and Allen–Feldman sums in our DFT code (102 atoms): 581 s on 16 vCPUs (AMD EPYC)."]}